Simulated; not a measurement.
{"formula": "Ca2Ni3Sn2", "space_group": "Pmma", "property": "orbital make-up of the electronic states", "method": {"name": "r²SCAN, with Löwdin's projections of the states", "program": "our DFT code", "known_error": "In our tests on 61 crystals, our DFT code and VASP agreed within 0.05 eV on a centre and 1 point on a share nine times in ten, but another choice of orbitals often changes a share by 10 to 60% of itself, and typically moves a centre by 0.1 eV, or by 0.3 for an early metal's d and 0.7 for a metal's p."}, "notes": ["Our DFT code projects the states on free atoms' orbitals, made orthogonal by Löwdin's method, and our own script averages over energy, so counts and shares are approximate.", "A shell's centre is the mean energy of the middle 80% of its filled states, over all its element's atoms, and its marks are the means around their 10% and 90% points. Its count includes its share of the bonds, so a formally empty shell has one too.", "Energies are from the Fermi level, and states are counted down to −12 eV, or −17 for Sn 5s and Sn 5p. A shell may have gaps between its marks, so its centre is a mean and needn't be a level. Weight in a distant band can pull a mark far out, and the centre too.", "Densities of states are of both spins, and are converged to about 5%, except beside narrow peaks and in dips. Those at the Fermi level are averaged over about 0.1 eV, so beside a steep edge they take in its tail.", "The rest of the states lies in shells that aren't named, such as most elements' outer s, or in no orbital, as between the atoms. Most metals' empty p shells aren't projected on, so their neighbours' counts and shares take in part of that weight.", "The empty d shell of Ca is projected on for the shares, and not for the counts.", "The d shell of Ca is wide enough to take in part of the neighbours' states, so its weight at the Fermi level can be too high.", "These states are calculated without spin–orbit coupling, which would split Sn 5p."], "structure": {"cell": {"a": 9.292, "b": 4.248, "c": 7.27}, "sites": [["Ca", "2a", 0, 0, 0], ["Ca", "2f", 0.25, 0.5, 0.3465], ["Ni", "2e", 0.25, 0, 0.6867], ["Ni", "4j", 0.0764, 0.5, 0.6533], ["Sn", "2c", 0, 0, 0.5], ["Sn", "2f", 0.25, 0.5, 0.9121]], "relaxed_in": "r²SCAN", "starting_structure": "a calculated one, made by putting other elements into a structure from the Materials Project or the Crystallography Open Database and relaxing it with the learned potential PET-OMat"}, "values": {"filled_shells": {"Ni 3d": {"electrons_per_atom": 9.0, "centre_eV": -1.63, "lower_mark_eV": -2.9, "upper_mark_eV": -0.8}, "Sn 5s": {"electrons_per_atom": 1.6, "centre_eV": -7.85, "lower_mark_eV": -9.1, "upper_mark_eV": -4.1}, "Sn 5p": {"electrons_per_atom": 3.6, "centre_eV": -2.71, "lower_mark_eV": -4.7, "upper_mark_eV": -0.6}}, "states_at_the_fermi_level_per_eV_per_atom": 0.56, "mean_states_per_eV_per_atom_in_ranges_from_the_fermi_level": {"−1.5 to 0 eV": 1.45, "−0.3 to 0 eV": 0.58, "0 to 0.3 eV": 0.49, "0 to 1.5 eV": 0.5}, "shares_at_the_fermi_level_percent": {"Ni 3d": 52, "Sn 5p": 24, "Ca 3d": 13, "Sn 5s": 1, "the rest": 9}, "states_at_the_fermi_level_per_eV_per_atom_of_its_element": {"Ca 3d": 0.26, "Ni 3d": 0.68, "Sn 5s": 0.017, "Sn 5p": 0.48}}, "ground_state": {"method": "r²SCAN", "program": "our DFT code", "energy_above_hull_meV_per_atom": 30, "magnetic_order": "none"}, "notes_on_the_results": {"notes": ["Within 1.5 eV of the Fermi level the density of states, per eV and atom and averaged over about 0.1 eV, is highest (3.08) at −1.00 eV. It stays above half of that from −2.28 to −0.83 eV, which reaches beyond those 1.5 eV. Within 1.5 eV of the Fermi level it is lowest (0.41) at +0.95 eV."]}, "run_times": {"this_property": ["Our DFT code, r²SCAN single point with density of states, 2 runs (14 atoms, 180 k-points, 1,008-point k-mesh for the density of states): 49 to 63 s each on 16 vCPUs (AMD EPYC).", "Of these, the runs added for the analysis of the shells (methods run: r²SCAN) used 13 vCPU-minutes.", "Of these, the runs added for the analysis of the Fermi level (methods run: r²SCAN) used 17 vCPU-minutes.", "A calculation may also rest on runs that weren't added for it."]}}